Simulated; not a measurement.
{"property": "how strain changes a point defect's energies", "host": "B2 NiAl", "formula": "NiAl", "defect": "Re on a site of Ni", "symbol": "Re_Ni", "method": "Plane-wave PAW DFT, in a supercell of 128 sites with 6×6×6 k-points, Methfessel–Paxton smearing of 0.2 eV and the defect's own symmetry, at 0 K and without vibrations, dispersion or spin–orbit coupling. It started on that site and was rattled and relaxed, and no other site was searched. PBEsol relaxed the atoms to 0.005 eV/Å without strain, and to 0.01 at each strain of the series. r²SCAN and RPBE each moved the atoms again, without strain. Each method has its own lattice and elastic constants, and its cutoff's middle is 390 eV in PBEsol, 570 eV in r²SCAN and 390 eV in RPBE. Each relaxed cell was searched for lower electronic states of that symmetry. A strained one starts from the unstrained structure and magnetic order, so another form may come lower under strain. Dipoles come from the stress less the perfect supercell's, averaged over the defect's own symmetry.", "known_error": "On about 4×4×4 k-points the main method (PBEsol, or RPBE in Fe, Co and Ni) missed 63 measured volumes of solutes and vacancies in elemental metals by just over 25% of their mean size on average, with every clear sign right, which narrowly fails a mark that was set beforehand. It was worst in iron and for both vacancies that were checked, whose contractions came out about twice the measured ones. No compound was checked. The series' departures from straight lines depend on the k-mesh, and are unsure.", "definitions": "Strain and stress are positive in tension. The conventional cell's a lies along x and its b in the plane of x and y, and tensors are listed as xx, yy, zz, yz, xz and xy. The elastic dipole is minus the formation energy's slope in the strain, with the atoms' chemical potentials fixed. The relaxation volume is that energy's slope in the pressure, where 1 Å³ is 6.24 meV/GPa. It's the crystal's change of volume at a fixed number of sites. An atom's listed neighbours are only its nearest, and may leave out bonds that are over about a tenth longer. Under biaxial strain the crystal is a film on the named plane with a free face, and under uniaxial stress a bar along the named direction with free sides, both by linear elasticity.", "notes": [], "host_crystal": {"space_group": "Pm-3m", "a_b_c_Å": {"PBEsol": [2.862, 2.862, 2.862], "r²SCAN": [2.864, 2.864, 2.864], "RPBE": [2.916, 2.916, 2.916]}, "volume_per_atom_Å3": {"PBEsol": 11.72, "r²SCAN": 11.74, "RPBE": 12.4}, "bulk_modulus_GPa": {"PBEsol": 173, "r²SCAN": 176, "RPBE": 149}, "elastic_constants_in_PBEsol_GPa": {"C11": 225, "C12": 147, "C44": 128}}, "structure_in_PBEsol": {"point_group_within_0.04_Å": "m-3m", "in_words": "One Re has 8 Al at 2.53 Å, and lies on a site of Ni, which in the perfect crystal has 8 neighbours at a mean 2.48 Å.", "nearest_atoms_Å": ["Re 0.00 0.00 0.00", "Al 1.46 1.46 1.46", "Al -1.46 1.46 1.46", "Al -1.46 -1.46 1.46", "Al 1.46 1.46 -1.46", "Al -1.46 1.46 -1.46", "Al 1.46 -1.46 1.46", "Al -1.46 -1.46 -1.46", "Al 1.46 -1.46 -1.46"]}, "Bader_charges_and_volumes_in_PBEsol": "Re -3.26 e and 26.2 Å³; the perfect host's Al +1.74 e and 6.2 Å³; the perfect host's Ni -1.74 e and 17.2 Å³", "elastic_dipole_eV": {"PBEsol": [6.5, 6.5, 6.5, 0.0, 0.0, 0.0], "r²SCAN": [6.8, 6.8, 6.8, 0.0, 0.0, 0.0], "RPBE": [5.6, 5.6, 5.6, 0.0, 0.0, 0.0]}, "relaxation_volume_Å3": {"PBEsol": 6.1, "r²SCAN": 6.2, "RPBE": 6.0}, "slopes_of_the_formation_energy": {"meV_per_%_of_biaxial_strain": {"(0 0 1)": {"PBEsol": -45, "r²SCAN": -49, "RPBE": -38}}, "meV_per_%_of_strain_under_uniaxial_stress": {"[1 0 0]": {"PBEsol": -14, "r²SCAN": -15, "RPBE": -12}}}, "agreement_of_the_methods": "Each of the defect's volumes and slopes has 3 methods. Of the 3 that aren't close to zero, they agree on every sign, and their range is a median 22% of the largest size.", "series_in_PBEsol": {"hydrostatic_pressure": {"volume_change_%": [-1.5, 0.0, 1.5], "pressure_GPa": [2.68, 0.0, -2.5], "defect": {"change_in_formation_energy_meV": [101, 0, -95], "mean_distance_from_Re_to_its_8_nearest_Al_Å": [2.519, 2.53, 2.542]}}, "biaxial_strain_on_(0 0 1)": {"strain_%": [-2.0, -1.0, 0.0, 1.0, 2.0], "stress_GPa": [-3.42, -1.75, 0.0, 1.86, 3.87], "volume_change_per_unit_strain": 0.69, "defect": {"change_in_formation_energy_meV": [72, 40, 0, -52, -119], "mean_distance_from_Re_to_its_8_nearest_Al_Å": [2.521, 2.526, 2.53, 2.536, 2.541]}}, "uniaxial_stress_along_[1 0 0]": {"strain_%": [-1.0, 0.0, 1.0], "stress_GPa": [-1.16, 0.0, 1.02], "volume_change_per_unit_strain": 0.21, "defect": {"change_in_formation_energy_meV": [11, 0, -16], "mean_distance_from_Re_to_its_8_nearest_Al_Å": [2.529, 2.53, 2.532]}}}, "run_times": ["PBEsol relaxation, in the DFT code (128 atoms): 38 s on 32 vCPUs (AMD EPYC).", "PBEsol relaxation and search for lower states of the perfect supercell, in the DFT code (128 atoms): 56 s on 32 vCPUs (AMD EPYC).", "PBEsol relaxation and search for lower states, in the DFT code (128 atoms): 119 s on 32 vCPUs (Intel Xeon).", "PBEsol relaxations and searches for lower states under strain of the perfect supercell, in the DFT code, 3 runs (128 atoms): 116 to 393 s each on 32 vCPUs (AMD EPYC).", "PBEsol relaxations and searches for lower states under strain, in the DFT code, 3 runs (128 atoms): 208 to 1,088 s each on 32 vCPUs (AMD EPYC, Intel Xeon).", "r²SCAN relaxation and search for lower states of the perfect supercell, in the DFT code (128 atoms): 123 s on 32 vCPUs (AMD EPYC).", "r²SCAN relaxation and search for lower states, in the DFT code (128 atoms): 527 s on 32 vCPUs (Intel Xeon).", "RPBE relaxation and search for lower states of the perfect supercell, in the DFT code (128 atoms): 76 s on 32 vCPUs (AMD EPYC).", "RPBE relaxation and search for lower states, in the DFT code (128 atoms): 141 s on 32 vCPUs (AMD EPYC)."]}